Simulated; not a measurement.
{"formula": "La3Ru3Al", "space_group": "Cmcm", "property": "relaxed structure and formation energy", "method": {"name": "r²SCAN", "program": "dft", "known_error": "On alloys and other crystals with few anions or none in our tests, it missed measured formation enthalpies by 0.05 eV per atom and volumes by 1.5% on average. Its competing phases and elements may have used any of our builds. Put on one zero, their energies agreed within 0.13 meV per atom in nine of ten, but about one magnetic run in fifty ended in another state."}, "notes": ["The hull is built from a list of measured and predicted phases of these elements, in the same method. Most of those were relaxed by a learned potential and then loosely by DFT, which in a few left the potential's cell as it was.", "In our tests the cohesive energies of 22 transition metals missed by 0.4 eV per atom on average, and a compound carries its elements' errors in proportion.", "The states at the Fermi level are averaged over about 0.1 eV.", "A label such as La1 counts that element's sites, in the structure's order.", "The formation energy is relative to double hcp La, hcp Ru and fcc Al.", "Our list of phases has no other structure of this formula, so none was compared."], "values": {"formation_energy_eV_per_atom": -0.338, "energy_above_hull_meV_per_atom": 72, "cohesive_energy_eV_per_atom": 5.23, "band_gap_eV": 0.0, "states_at_fermi_level_per_eV_per_atom": 0.6, "unenhanced_sommerfeld_coefficient_mJ_per_K2_per_mol_of_atoms": 1.4, "density_g_per_cm3": 7.89, "volume_Å3_per_atom": 22.47, "magnetic_order": "none", "dimensions_of_bonding": 3, "is_polar": false, "nearest_neighbours_Å": {"Ru–Al": 2.55, "Ru–Ru": 2.77, "La–Ru": 2.9}, "neighbours": {"La1": "7 Ru (2 at 3.10, 4 at 3.13 and 1 at 3.31 Å), 2 Al at 3.41 Å and 6 La (2 at 3.64 and 4 at 3.81 Å)", "La2": "6 Ru at 2.90 to 3.27 Å, 3 Al (2 at 3.39 and 1 at 3.66 Å) and 6 La at 3.64 to 3.89 Å", "Ru1": "2 Ru at 2.77 Å and 7 La (4 at 2.93, 2 at 3.10 and 1 at 3.31 Å)", "Ru2": "2 Al at 2.55 Å, 2 Ru at 2.77 and 3.03 Å and 6 La at 2.90 to 3.27 Å", "Al": "4 Ru at 2.55 Å and 6 La (4 at 3.39 and 2 at 3.41 Å)"}, "lowest_mixture_of_other_formulas": [{"formula": "La2Ru", "space_group": "Pnma", "share_of_atoms": 0.429, "formation_energy_eV_per_atom": -0.319, "structure_is_from": "OQMD"}, {"formula": "RuAl", "space_group": "Pm-3m", "share_of_atoms": 0.286, "formation_energy_eV_per_atom": -0.712, "structure_is_from": "the Materials Project"}, {"formula": "LaRu", "space_group": "P6_3/mmc", "share_of_atoms": 0.286, "formation_energy_eV_per_atom": -0.244, "structure_is_from": "OQMD"}], "energy_above_that_mixture_meV_per_atom": 72}, "structure": {"cell": {"a": 4.109, "b": 11.267, "c": 13.591}, "sites": [["La", "4c", 0, 0.0256, 0.25], ["La", "8f", 0, 0.2986, 0.107], ["Ru", "4c", 0, 0.7315, 0.25], ["Ru", "8f", 0, 0.4124, 0.5845], ["Al", "4a", 0, 0, 0]], "relaxed_in": "r²SCAN", "before_relaxation": {"source": "a calculated one from the Alexandria database", "space_group": "Cmcm", "cell": {"a": 4.134, "b": 11.157, "c": 13.741}, "sites": [["La", "4c", 0, 0.023, 0.25], ["La", "8f", 0, 0.2988, 0.1064], ["Ru", "4c", 0, 0.7319, 0.25], ["Ru", "8f", 0, 0.4134, 0.5862], ["Al", "4a", 0, 0, 0]]}}, "notes_on_the_results": {"notes": ["DFT reaches this structure both by itself and after a learned potential has taken the relaxation's first steps. No distortion of lower symmetry was looked for, except any that an order of spins or orbitals brings, so the crystal may be unstable against one.", "No lower state came from starting with parallel or opposed spins."]}, "run_times": {"relaxation_and_ground_state": ["The learned potential PET-MAD, first guess at the structure, which DFT may not use (14 atoms): 11 s on 4 vCPUs (AMD EPYC).", "r²SCAN single point, 4 runs (14 atoms): from 18 s (120 k-points, light settings) to 28 s (40 k-points, spin-polarised) on 4 vCPUs (AMD EPYC), summing to 98 s.", "r²SCAN single point, 10 runs: from 8 s (14 atoms, 120 k-points, spin-polarised, light settings) to 26 s (28 atoms, 90 k-points, spin-polarised, light settings) on 16 vCPUs (AMD EPYC), summing to 2.8 min.", "r²SCAN relaxation, 2 runs (14 atoms): 10 s (48 k-points, 4 steps) and 20 s (180 k-points, 7 steps) on 16 vCPUs (AMD EPYC).", "r²SCAN single point with band energies (14 atoms, 180 k-points, bands at 150 k-points): 25 s on 16 vCPUs (AMD EPYC).", "Together these used 66 vCPU-minutes."]}}